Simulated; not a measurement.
{"material": "monolayer PtSe₂ on RuO₂(110)", "family": "contacts to monolayer semiconductors", "design": {"channel": "PtSe2", "contact": "RuO2", "face": null}, "system": "monolayer PtSe₂ on RuO₂(110)", "channel": "PtSe₂", "contact": "RuO₂", "contact_structure": "rutile", "contact_face": "(110)", "method": "One unstrained sheet on a slab of the contact, relaxed in r²SCAN+rVV10 by our DFT code, with 0.1 eV of Gaussian smearing, from a structure that the learned potential PET-MAD had chosen and relaxed. The free sheet's HSE06 band edges, with spin–orbit shifts from r²SCAN in VASP, are placed by the electrostatic potential at the sheet's innermost atoms. The values are the cells' weighted mean.", "check_against_measurements": {"summary": "Against published spectra of 18 monolayers on clean conductors (such as those of Bruix et al.), hole barriers were 0.20 eV off (root mean square, and 0.64 at worst), and the change from one channel to another 0.13 eV off, while three monolayer transistors' electron barriers (Xing et al. and Liu et al.) were 0.16 to 0.63 eV under the calculated ones. The change from one contact to another is much less sure: in those spectra it was 0.23 eV off, no better than predicting no change (0.20), and in devices, mostly of thicker flakes that were calculated as one sheet, it was 0.34 eV off against 0.42, a gain that rests on one laboratory's series, with only 5 of 14 large calculated changes measured at half their size or more. One more measured contact gave no result, as its relaxation didn't settle. A later comparison, with one spectrum each of MoSSe, WSSe, PtTe₂, phosphorene, arsenene and PbI₂ (such as that of Sakano et al.), was worse: their hole barriers were 0.38 eV off (0.73 for phosphorene), and a change of channel 0.41 eV, against 0.73 for predicting none. Beyond those, only the dichalcogenides of Mo and W, PtSe₂, InSe and GaSe were compared. The other properties, the metallic compounds and most of the other contacts weren't.", "properties": {"electron barrier": {"bar": "missed, with an error of 0.23 eV in a change of contact in spectra, against 0.20 for predicting no change, though it met the bar in devices and, over all the spectra, for a change of channel", "least_change_taken_as_resolved": "0.45 eV"}, "hole barrier": {"bar": "missed, with an error of 0.23 eV in a change of contact in spectra, against 0.20 for predicting no change, though it met the bar in devices and, over all the spectra, for a change of channel", "least_change_taken_as_resolved": "0.45 eV"}}, "failed": {"a barrier's change between two contacts, against spectra": "an error in a change of 0.23 eV, against a bar of 0.40 and 0.20 for predicting no change, though it beat that against devices"}}, "limits": "This is an ideal, clean and static contact to an undoped sheet, unlike a metal that is evaporated straight onto one. The free sheet's edges are moved rigidly, which leaves out the contact's screening of the gap and the mixing of their states. Barriers read from transistors can be far lower. Only pure Fe, Co and Ni have spin, and no charge density wave is looked for. The sheet can shift one thin slab's work function by up to about 0.3 eV.", "definitions": "The electron barrier is the sheet's conduction edge less the Fermi level, and the hole barrier the Fermi level less its valence edge. The spacing is between the two facing planes of atoms. The work of separation parts the two without letting either relax.", "free_sheet": {"structure": "1T", "lattice_A": [3.684, 3.684], "ionisation_energy_eV": 5.874, "electron_affinity_eV": 4.133}, "values": {"electron_barrier_eV": 1.166, "hole_barrier_eV": 0.575, "work_function_of_slab_underside_eV": 5.462, "vacuum_level_change_on_adding_sheet_eV": -0.178, "rigid_work_of_separation_J_per_m2": 0.453, "spacing_between_outer_planes_A": 2.203}, "cells": [{"contact_thickness": "9 planes", "contact_strains": [0.0105, -0.0112], "area_A2": 117.56, "weight": 0.5, "values": {"electron_barrier_eV": 1.171, "hole_barrier_eV": 0.57, "work_function_of_slab_underside_eV": 5.459, "vacuum_level_change_on_adding_sheet_eV": -0.171, "rigid_work_of_separation_J_per_m2": 0.451, "spacing_between_outer_planes_A": 2.202}, "largest_force_eV_per_A": 0.04, "structure_from_learned_potential": {"cell_A": [[0.0, 6.382, 0.0], [-18.422, 0.0, 0.0], [0.0, 0.0, 27.555]], "symbols": ["Pt", "Se", "Se", "Pt", "Se", "Se", "Pt", "Se", "Se", "Pt", "Se", "Se", "Pt", "Se", "Se", "Pt", "Se", "Se", "Pt", "Se", "Se", "Pt", "Se", "Se", "Pt", "Se", "Se", "Pt", "Se", "Se", "O", "O", "O", "O", "O", "O", "O", "O", "O", "O", "O", "O", "O", "O", "O", "O", "O", "O", "Ru", "Ru", "Ru", "Ru", "Ru", "Ru", "Ru", "Ru", "Ru", "Ru", "Ru", "Ru", "O", "O", "O", "O", "O", "O", "O", "O", "O", "O", "O", "O", "O", "O", "O", "O", "O", "O", "O", "O", "O", "O", "O", "O", "Ru", "Ru", "Ru", "Ru", "Ru", "Ru", "Ru", "Ru", "Ru", "Ru", "Ru", "Ru", "O", "O", "O", "O", "O", "O", "O", "O", "O", "O", "O", "O", "O", "O", "O", "O", "O", "O", "O", "O", "O", "O", "O", "O", "Ru", "Ru", "Ru", "Ru", "Ru", "Ru", "Ru", "Ru", "Ru", "Ru", "Ru", "Ru", "O", "O", "O", "O", "O", "O"], "positions_A": [[-31.942, 3.863, 19.226], [-31.934, 6.016, 20.526], [-30.096, 4.913, 17.904], [-33.793, 7.058, 19.192], [-33.794, 9.171, 20.536], [-31.947, 8.136, 17.886], [-28.251, 3.889, 19.227], [-28.241, 6.045, 20.522], [-26.41, 4.943, 17.906], [-30.093, 7.074, 19.18], [-30.093, 9.179, 20.539], [-28.25, 8.182, 17.86], [-24.581, 3.907, 19.236], [-24.58, 6.064, 20.526], [-22.752, 4.945, 17.905], [-26.413, 7.103, 19.17], [-26.416, 9.196, 20.555], [-24.582, 8.214, 17.852], [-20.911, 3.892, 19.226], [-20.922, 6.048, 20.52], [-19.067, 4.917, 17.903], [-22.748, 7.105, 19.168], [-22.747, 9.198, 20.554], [-20.912, 8.187, 17.857], [-17.221, 3.865, 19.225], [-17.233, 6.018, 20.525], [-15.37, 4.894, 17.906], [-19.069, 7.077, 19.177], [-19.072, 9.182, 20.538], [-17.216, 8.139, 17.883], [0.004, 0.052, 15.661], [-3.064, -0.022, 15.671], [-6.142, -0.045, 15.677], [-9.22, -0.017, 15.67], [-12.288, 0.057, 15.66], [-15.353, 0.096, 15.66], [-16.887, 4.423, 14.558], [-1.535, 4.41, 14.546], [-4.606, 4.396, 14.542], [-7.677, 4.397, 14.544], [-10.748, 4.411, 14.547], [-13.818, 4.424, 14.558], [-16.885, 1.986, 14.517], [-1.529, 1.971, 14.528], [-4.602, 1.959, 14.543], [-7.68, 1.96, 14.543], [-10.752, 1.973, 14.527], [-13.819, 1.986, 14.516], [-16.887, 0.012, 14.539], [-1.535, 0.0, 14.538], [-4.606, -0.011, 14.545], [-7.678, -0.01, 14.545], [-10.75, 0.002, 14.538], [-13.82, 0.013, 14.539], [0.002, 3.197, 14.406], [-3.067, 3.182, 14.411], [-6.142, 3.176, 14.415], [-9.215, 3.184, 14.411], [-12.285, 3.198, 14.405], [-15.353, 3.203, 14.407], [0.0, 0.0, 13.245], [-3.07, 0.0, 13.245], [-6.141, 0.0, 13.245], [-9.211, 0.0, 13.245], [-12.282, 0.0, 13.245], [-15.352, 0.0, 13.245], [0.0, 3.191, 12.536], [-3.07, 3.191, 12.536], [-6.141, 3.191, 12.536], [-9.211, 3.191, 12.536], [-12.282, 3.191, 12.536], [-15.352, 3.191, 12.536], [-16.887, 1.242, 11.301], [-1.535, 1.242, 11.301], [-4.606, 1.242, 11.301], [-7.676, 1.242, 11.301], [-10.746, 1.242, 11.301], [-13.817, 1.242, 11.301], [-16.887, 5.14, 11.301], [-1.535, 5.14, 11.301], [-4.606, 5.14, 11.301], [-7.676, 5.14, 11.301], [-10.746, 5.14, 11.301], [-13.817, 5.14, 11.301], [-16.887, 3.191, 11.299], [-1.535, 3.191, 11.299], [-4.606, 3.191, 11.299], [-7.676, 3.191, 11.299], [-10.746, 3.191, 11.299], [-13.817, 3.191, 11.299], [0.0, 0.0, 11.299], [-3.07, 0.0, 11.299], [-6.141, 0.0, 11.299], [-9.211, 0.0, 11.299], [-12.282, 0.0, 11.299], [-15.352, 0.0, 11.299], [0.0, 3.191, 10.03], [-3.07, 3.191, 10.03], [-6.141, 3.191, 10.03], [-9.211, 3.191, 10.03], [-12.282, 3.191, 10.03], [-15.352, 3.191, 10.03], [0.0, 0.0, 9.384], [-3.07, 0.0, 9.384], [-6.141, 0.0, 9.384], [-9.211, 0.0, 9.384], [-12.282, 0.0, 9.384], [-15.352, 0.0, 9.384], [-16.887, 4.433, 8.044], [-1.535, 4.433, 8.044], [-4.606, 4.433, 8.044], [-7.676, 4.433, 8.044], [-10.746, 4.433, 8.044], [-13.817, 4.433, 8.044], [-16.887, 1.949, 8.044], [-1.535, 1.949, 8.044], [-4.606, 1.949, 8.044], [-7.676, 1.949, 8.044], [-10.746, 1.949, 8.044], [-13.817, 1.949, 8.044], [-16.887, 0.0, 8.118], [-1.535, 0.0, 8.118], [-4.606, 0.0, 8.118], [-7.676, 0.0, 8.118], [-10.746, 0.0, 8.118], [-13.817, 0.0, 8.118], [0.0, 3.191, 8.118], [-3.07, 3.191, 8.118], [-6.141, 3.191, 8.118], [-9.211, 3.191, 8.118], [-12.282, 3.191, 8.118], [-15.352, 3.191, 8.118], [0.0, 0.0, 7.0], [-3.07, 0.0, 7.0], [-6.141, 0.0, 7.0], [-9.211, 0.0, 7.0], [-12.282, 0.0, 7.0], [-15.352, 0.0, 7.0]]}, "structure_after_dft": {"cell_A": [[0.0, 6.382, 0.0], [-18.422, 0.0, 0.0], [0.0, 0.0, 27.555]], "symbols": ["Pt", "Se", "Se", "Pt", "Se", "Se", "Pt", "Se", "Se", "Pt", "Se", "Se", "Pt", "Se", "Se", "Pt", "Se", "Se", "Pt", "Se", "Se", "Pt", "Se", "Se", "Pt", "Se", "Se", "Pt", "Se", "Se", "O", "O", "O", "O", "O", "O", "O", "O", "O", "O", "O", "O", "O", "O", "O", "O", "O", "O", "Ru", "Ru", "Ru", "Ru", "Ru", "Ru", "Ru", "Ru", "Ru", "Ru", "Ru", "Ru", "O", "O", "O", "O", "O", "O", "O", "O", "O", "O", "O", "O", "O", "O", "O", "O", "O", "O", "O", "O", "O", "O", "O", "O", "Ru", "Ru", "Ru", "Ru", "Ru", "Ru", "Ru", "Ru", "Ru", "Ru", "Ru", "Ru", "O", "O", "O", "O", "O", "O", "O", "O", "O", "O", "O", "O", "O", "O", "O", "O", "O", "O", "O", "O", "O", "O", "O", "O", "Ru", "Ru", "Ru", "Ru", "Ru", "Ru", "Ru", "Ru", "Ru", "Ru", "Ru", "Ru", "O", "O", "O", "O", "O", "O"], "positions_A": [[-31.944, 3.887, 19.211], [-31.936, 6.048, 20.488], [-30.105, 4.917, 17.868], [-33.792, 7.085, 19.152], [-33.792, 9.186, 20.515], [-31.946, 8.183, 17.848], [-28.255, 3.898, 19.202], [-28.244, 6.062, 20.476], [-26.418, 4.931, 17.862], [-30.098, 7.092, 19.136], [-30.094, 9.187, 20.51], [-28.254, 8.205, 17.818], [-24.58, 3.904, 19.2], [-24.58, 6.07, 20.471], [-22.742, 4.931, 17.862], [-26.416, 7.106, 19.118], [-26.416, 9.192, 20.509], [-24.58, 8.218, 17.801], [-20.906, 3.899, 19.202], [-20.916, 6.063, 20.475], [-19.056, 4.918, 17.867], [-22.744, 7.106, 19.117], [-22.744, 9.192, 20.509], [-20.908, 8.206, 17.816], [-17.218, 3.888, 19.21], [-17.227, 6.049, 20.487], [-15.37, 4.912, 17.874], [-19.064, 7.093, 19.135], [-19.067, 9.187, 20.51], [-17.216, 8.184, 17.847], [0.001, 0.052, 15.63], [-3.065, -0.022, 15.654], [-6.14, -0.058, 15.665], [-9.216, -0.018, 15.652], [-12.282, 0.056, 15.63], [-15.351, 0.09, 15.634], [-16.888, 4.422, 14.532], [-1.538, 4.412, 14.515], [-4.606, 4.403, 14.506], [-7.673, 4.403, 14.507], [-10.742, 4.413, 14.516], [-13.815, 4.422, 14.532], [-16.885, 1.967, 14.49], [-1.532, 1.954, 14.498], [-4.603, 1.941, 14.513], [-7.677, 1.942, 14.512], [-10.748, 1.955, 14.497], [-13.817, 1.968, 14.49], [-16.886, -0.001, 14.529], [-1.54, -0.008, 14.526], [-4.608, -0.016, 14.533], [-7.672, -0.016, 14.533], [-10.741, -0.008, 14.526], [-13.817, -0.001, 14.529], [0.0, 3.185, 14.399], [-3.07, 3.175, 14.401], [-6.14, 3.169, 14.403], [-9.21, 3.175, 14.401], [-12.28, 3.186, 14.399], [-15.351, 3.19, 14.399], [0.0, 0.0, 13.229], [-3.07, 0.0, 13.229], [-6.141, 0.0, 13.229], [-9.211, 0.0, 13.229], [-12.282, 0.0, 13.229], [-15.352, 0.0, 13.229], [0.0, 3.191, 12.531], [-3.07, 3.191, 12.531], [-6.141, 3.191, 12.531], [-9.211, 3.191, 12.531], [-12.282, 3.191, 12.531], [-15.352, 3.191, 12.531], [-16.887, 1.242, 11.304], [-1.535, 1.242, 11.304], [-4.606, 1.242, 11.304], [-7.676, 1.242, 11.304], [-10.746, 1.242, 11.304], [-13.817, 1.242, 11.304], [-16.887, 5.14, 11.304], [-1.535, 5.14, 11.304], [-4.606, 5.14, 11.304], [-7.676, 5.14, 11.304], [-10.746, 5.14, 11.304], [-13.817, 5.14, 11.304], [-16.887, 3.191, 11.304], [-1.535, 3.191, 11.304], [-4.606, 3.191, 11.304], [-7.676, 3.191, 11.304], [-10.746, 3.191, 11.304], [-13.817, 3.191, 11.304], [0.0, 0.0, 11.304], [-3.07, 0.0, 11.304], [-6.141, 0.0, 11.304], [-9.211, 0.0, 11.304], [-12.282, 0.0, 11.304], [-15.352, 0.0, 11.304], [0.0, 3.191, 10.041], [-3.07, 3.191, 10.041], [-6.141, 3.191, 10.041], [-9.211, 3.191, 10.041], [-12.282, 3.191, 10.041], [-15.352, 3.191, 10.041], [0.0, 0.0, 9.416], [-3.07, 0.0, 9.416], [-6.141, 0.0, 9.416], [-9.211, 0.0, 9.416], [-12.282, 0.0, 9.416], [-15.352, 0.0, 9.416], [-16.887, 4.433, 8.069], [-1.535, 4.433, 8.069], [-4.606, 4.433, 8.069], [-7.676, 4.433, 8.069], [-10.746, 4.433, 8.069], [-13.817, 4.433, 8.069], [-16.887, 1.949, 8.069], [-1.535, 1.949, 8.069], [-4.606, 1.949, 8.069], [-7.676, 1.949, 8.069], [-10.746, 1.949, 8.069], [-13.817, 1.949, 8.069], [-16.887, 0.0, 8.14], [-1.535, 0.0, 8.14], [-4.606, 0.0, 8.14], [-7.676, 0.0, 8.14], [-10.746, 0.0, 8.14], [-13.817, 0.0, 8.14], [0.0, 3.191, 8.14], [-3.07, 3.191, 8.14], [-6.141, 3.191, 8.14], [-9.211, 3.191, 8.14], [-12.282, 3.191, 8.14], [-15.352, 3.191, 8.14], [0.0, 0.0, 7.038], [-3.07, 0.0, 7.038], [-6.141, 0.0, 7.038], [-9.211, 0.0, 7.038], [-12.282, 0.0, 7.038], [-15.352, 0.0, 7.038]]}}, {"contact_thickness": "12 planes", "contact_strains": [0.0105, -0.0112], "area_A2": 117.56, "weight": 0.5, "values": {"electron_barrier_eV": 1.162, "hole_barrier_eV": 0.579, "work_function_of_slab_underside_eV": 5.465, "vacuum_level_change_on_adding_sheet_eV": -0.184, "rigid_work_of_separation_J_per_m2": 0.454, "spacing_between_outer_planes_A": 2.204}, "largest_force_eV_per_A": 0.031, "structure_from_learned_potential": {"cell_A": [[0.0, 6.382, 0.0], [-18.422, 0.0, 0.0], [0.0, 0.0, 30.735]], "symbols": ["Pt", "Se", "Se", "Pt", "Se", "Se", "Pt", "Se", "Se", "Pt", "Se", "Se", "Pt", "Se", "Se", "Pt", "Se", "Se", "Pt", "Se", "Se", "Pt", "Se", "Se", "Pt", "Se", "Se", "Pt", "Se", "Se", "O", "O", "O", "O", "O", "O", "O", "O", "O", "O", "O", "O", "O", "O", "O", "O", "O", "O", "Ru", "Ru", "Ru", "Ru", "Ru", "Ru", "Ru", "Ru", "Ru", "Ru", "Ru", "Ru", "O", "O", "O", "O", "O", "O", "O", "O", "O", "O", "O", "O", "O", "O", "O", "O", "O", "O", "O", "O", "O", "O", "O", "O", "Ru", "Ru", "Ru", "Ru", "Ru", "Ru", "Ru", "Ru", "Ru", "Ru", "Ru", "Ru", "O", "O", "O", "O", "O", "O", "O", "O", "O", "O", "O", "O", "O", "O", "O", "O", "O", "O", "O", "O", "O", "O", "O", "O", "Ru", "Ru", "Ru", "Ru", "Ru", "Ru", "Ru", "Ru", "Ru", "Ru", "Ru", "Ru", "O", "O", "O", "O", "O", "O", "O", "O", "O", "O", "O", "O", "O", "O", "O", "O", "O", "O", "O", "O", "O", "O", "O", "O", "Ru", "Ru", "Ru", "Ru", "Ru", "Ru", "Ru", "Ru", "Ru", "Ru", "Ru", "Ru", "O", "O", "O", "O", "O", "O"], "positions_A": [[-31.941, 3.863, 22.406], [-31.932, 6.015, 23.706], [-30.095, 4.913, 21.084], [-33.792, 7.057, 22.373], [-33.793, 9.17, 23.717], [-31.946, 8.136, 21.066], [-28.25, 3.889, 22.407], [-28.239, 6.045, 23.702], [-26.409, 4.944, 21.086], [-30.092, 7.074, 22.36], [-30.091, 9.179, 23.72], [-28.25, 8.183, 21.04], [-24.58, 3.908, 22.416], [-24.579, 6.065, 23.706], [-22.751, 4.946, 21.085], [-26.412, 7.104, 22.35], [-26.415, 9.197, 23.735], [-24.58, 8.216, 21.032], [-20.91, 3.892, 22.406], [-20.921, 6.048, 23.701], [-19.066, 4.917, 21.083], [-22.747, 7.106, 22.348], [-22.746, 9.199, 23.735], [-20.911, 8.187, 21.038], [-17.22, 3.864, 22.405], [-17.232, 6.017, 23.705], [-15.369, 4.894, 21.086], [-19.068, 7.077, 22.358], [-19.071, 9.182, 23.718], [-17.214, 8.139, 21.064], [0.004, 0.052, 18.84], [-3.063, -0.021, 18.85], [-6.142, -0.044, 18.856], [-9.22, -0.016, 18.849], [-12.288, 0.057, 18.84], [-15.353, 0.095, 18.839], [-16.886, 4.424, 17.738], [-1.535, 4.41, 17.727], [-4.606, 4.396, 17.723], [-7.676, 4.397, 17.725], [-10.748, 4.412, 17.728], [-13.818, 4.424, 17.738], [-16.884, 1.986, 17.698], [-1.529, 1.972, 17.708], [-4.602, 1.959, 17.723], [-7.68, 1.96, 17.723], [-10.752, 1.973, 17.708], [-13.819, 1.987, 17.697], [-16.887, 0.013, 17.718], [-1.534, 0.001, 17.718], [-4.606, -0.011, 17.724], [-7.678, -0.01, 17.724], [-10.75, 0.002, 17.718], [-13.819, 0.013, 17.718], [0.002, 3.197, 17.586], [-3.067, 3.182, 17.591], [-6.141, 3.176, 17.595], [-9.215, 3.184, 17.591], [-12.284, 3.199, 17.585], [-15.352, 3.204, 17.588], [0.0, 0.0, 16.422], [-3.07, 0.0, 16.422], [-6.141, 0.0, 16.422], [-9.211, 0.0, 16.422], [-12.282, 0.0, 16.422], [-15.352, 0.0, 16.422], [0.0, 3.191, 15.717], [-3.07, 3.191, 15.717], [-6.141, 3.191, 15.717], [-9.211, 3.191, 15.717], [-12.282, 3.191, 15.717], [-15.352, 3.191, 15.717], [-16.887, 1.242, 14.478], [-1.535, 1.242, 14.478], [-4.606, 1.242, 14.478], [-7.676, 1.242, 14.478], [-10.746, 1.242, 14.478], [-13.817, 1.242, 14.478], [-16.887, 5.14, 14.478], [-1.535, 5.14, 14.478], [-4.606, 5.14, 14.478], [-7.676, 5.14, 14.478], [-10.746, 5.14, 14.478], [-13.817, 5.14, 14.478], [-16.887, 3.191, 14.484], [-1.535, 3.191, 14.484], [-4.606, 3.191, 14.484], [-7.676, 3.191, 14.484], [-10.746, 3.191, 14.484], [-13.817, 3.191, 14.484], [0.0, 0.0, 14.484], [-3.07, 0.0, 14.484], [-6.141, 0.0, 14.484], [-9.211, 0.0, 14.484], [-12.282, 0.0, 14.484], [-15.352, 0.0, 14.484], [0.0, 3.191, 13.242], [-3.07, 3.191, 13.242], [-6.141, 3.191, 13.242], [-9.211, 3.191, 13.242], [-12.282, 3.191, 13.242], [-15.352, 3.191, 13.242], [0.0, 0.0, 12.537], [-3.07, 0.0, 12.537], [-6.141, 0.0, 12.537], [-9.211, 0.0, 12.537], [-12.282, 0.0, 12.537], [-15.352, 0.0, 12.537], [-16.887, 4.433, 11.303], [-1.535, 4.433, 11.303], [-4.606, 4.433, 11.303], [-7.676, 4.433, 11.303], [-10.746, 4.433, 11.303], [-13.817, 4.433, 11.303], [-16.887, 1.949, 11.303], [-1.535, 1.949, 11.303], [-4.606, 1.949, 11.303], [-7.676, 1.949, 11.303], [-10.746, 1.949, 11.303], [-13.817, 1.949, 11.303], [-16.887, 0.0, 11.295], [-1.535, 0.0, 11.295], [-4.606, 0.0, 11.295], [-7.676, 0.0, 11.295], [-10.746, 0.0, 11.295], [-13.817, 0.0, 11.295], [0.0, 3.191, 11.295], [-3.07, 3.191, 11.295], [-6.141, 3.191, 11.295], [-9.211, 3.191, 11.295], [-12.282, 3.191, 11.295], [-15.352, 3.191, 11.295], [0.0, 0.0, 10.034], [-3.07, 0.0, 10.034], [-6.141, 0.0, 10.034], [-9.211, 0.0, 10.034], [-12.282, 0.0, 10.034], [-15.352, 0.0, 10.034], [0.0, 3.191, 9.383], [-3.07, 3.191, 9.383], [-6.141, 3.191, 9.383], [-9.211, 3.191, 9.383], [-12.282, 3.191, 9.383], [-15.352, 3.191, 9.383], [-16.887, 1.242, 8.047], [-1.535, 1.242, 8.047], [-4.606, 1.242, 8.047], [-7.676, 1.242, 8.047], [-10.746, 1.242, 8.047], [-13.817, 1.242, 8.047], [-16.887, 5.14, 8.047], [-1.535, 5.14, 8.047], [-4.606, 5.14, 8.047], [-7.676, 5.14, 8.047], [-10.746, 5.14, 8.047], [-13.817, 5.14, 8.047], [-16.887, 3.191, 8.12], [-1.535, 3.191, 8.12], [-4.606, 3.191, 8.12], [-7.676, 3.191, 8.12], [-10.746, 3.191, 8.12], [-13.817, 3.191, 8.12], [0.0, 0.0, 8.12], [-3.07, 0.0, 8.12], [-6.141, 0.0, 8.12], [-9.211, 0.0, 8.12], [-12.282, 0.0, 8.12], [-15.352, 0.0, 8.12], [0.0, 3.191, 7.0], [-3.07, 3.191, 7.0], [-6.141, 3.191, 7.0], [-9.211, 3.191, 7.0], [-12.282, 3.191, 7.0], [-15.352, 3.191, 7.0]]}, "structure_after_dft": {"cell_A": [[0.0, 6.382, 0.0], [-18.422, 0.0, 0.0], [0.0, 0.0, 30.735]], "symbols": ["Pt", "Se", "Se", "Pt", "Se", "Se", "Pt", "Se", "Se", "Pt", "Se", "Se", "Pt", "Se", "Se", "Pt", "Se", "Se", "Pt", "Se", "Se", "Pt", "Se", "Se", "Pt", "Se", "Se", "Pt", "Se", "Se", "O", "O", "O", "O", "O", "O", "O", "O", "O", "O", "O", "O", "O", "O", "O", "O", "O", "O", "Ru", "Ru", "Ru", "Ru", "Ru", "Ru", "Ru", "Ru", "Ru", "Ru", "Ru", "Ru", "O", "O", "O", "O", "O", "O", "O", "O", "O", "O", "O", "O", "O", "O", "O", "O", "O", "O", "O", "O", "O", "O", "O", "O", "Ru", "Ru", "Ru", "Ru", "Ru", "Ru", "Ru", "Ru", "Ru", "Ru", "Ru", "Ru", "O", "O", "O", "O", "O", "O", "O", "O", "O", "O", "O", "O", "O", "O", "O", "O", "O", "O", "O", "O", "O", "O", "O", "O", "Ru", "Ru", "Ru", "Ru", "Ru", "Ru", "Ru", "Ru", "Ru", "Ru", "Ru", "Ru", "O", "O", "O", "O", "O", "O", "O", "O", "O", "O", "O", "O", "O", "O", "O", "O", "O", "O", "O", "O", "O", "O", "O", "O", "Ru", "Ru", "Ru", "Ru", "Ru", "Ru", "Ru", "Ru", "Ru", "Ru", "Ru", "Ru", "O", "O", "O", "O", "O", "O"], "positions_A": [[-31.943, 3.883, 22.387], [-31.935, 6.043, 23.664], [-30.104, 4.912, 21.045], [-33.791, 7.08, 22.329], [-33.791, 9.181, 23.692], [-31.945, 8.178, 21.025], [-28.254, 3.894, 22.379], [-28.243, 6.058, 23.653], [-26.417, 4.927, 21.039], [-30.097, 7.088, 22.313], [-30.093, 9.182, 23.687], [-28.253, 8.201, 20.996], [-24.579, 3.901, 22.377], [-24.578, 6.067, 23.649], [-22.741, 4.928, 21.039], [-26.415, 7.102, 22.295], [-26.414, 9.188, 23.686], [-24.579, 8.214, 20.98], [-20.904, 3.895, 22.379], [-20.914, 6.059, 23.652], [-19.055, 4.913, 21.044], [-22.743, 7.102, 22.295], [-22.743, 9.189, 23.686], [-20.906, 8.202, 20.994], [-17.216, 3.883, 22.387], [-17.226, 6.044, 23.664], [-15.368, 4.906, 21.05], [-19.062, 7.089, 22.312], [-19.066, 9.183, 23.686], [-17.214, 8.179, 21.024], [0.002, 0.052, 18.807], [-3.064, -0.019, 18.828], [-6.14, -0.052, 18.839], [-9.216, -0.016, 18.827], [-12.283, 0.055, 18.807], [-15.351, 0.089, 18.811], [-16.888, 4.422, 17.709], [-1.538, 4.412, 17.693], [-4.607, 4.402, 17.683], [-7.673, 4.403, 17.683], [-10.742, 4.413, 17.694], [-13.815, 4.422, 17.71], [-16.885, 1.97, 17.664], [-1.532, 1.957, 17.674], [-4.603, 1.944, 17.69], [-7.678, 1.945, 17.689], [-10.749, 1.958, 17.673], [-13.818, 1.97, 17.664], [-16.886, 0.001, 17.703], [-1.539, -0.007, 17.7], [-4.607, -0.015, 17.708], [-7.673, -0.014, 17.707], [-10.742, -0.006, 17.7], [-13.817, 0.001, 17.704], [0.0, 3.187, 17.574], [-3.07, 3.176, 17.576], [-6.14, 3.171, 17.578], [-9.21, 3.177, 17.576], [-12.28, 3.187, 17.574], [-15.351, 3.192, 17.574], [0.0, 0.0, 16.403], [-3.07, 0.0, 16.403], [-6.141, 0.0, 16.403], [-9.211, 0.0, 16.403], [-12.282, 0.0, 16.403], [-15.352, 0.0, 16.403], [0.0, 3.191, 15.71], [-3.07, 3.191, 15.71], [-6.141, 3.191, 15.71], [-9.211, 3.191, 15.71], [-12.282, 3.191, 15.71], [-15.352, 3.191, 15.71], [-16.887, 1.242, 14.482], [-1.535, 1.242, 14.482], [-4.606, 1.242, 14.482], [-7.676, 1.242, 14.482], [-10.746, 1.242, 14.482], [-13.817, 1.242, 14.482], [-16.887, 5.14, 14.482], [-1.535, 5.14, 14.482], [-4.606, 5.14, 14.482], [-7.676, 5.14, 14.482], [-10.746, 5.14, 14.482], [-13.817, 5.14, 14.482], [-16.887, 3.191, 14.483], [-1.535, 3.191, 14.483], [-4.606, 3.191, 14.483], [-7.676, 3.191, 14.483], [-10.746, 3.191, 14.483], [-13.817, 3.191, 14.483], [0.0, 0.0, 14.483], [-3.07, 0.0, 14.483], [-6.141, 0.0, 14.483], [-9.211, 0.0, 14.483], [-12.282, 0.0, 14.483], [-15.352, 0.0, 14.483], [0.0, 3.191, 13.242], [-3.07, 3.191, 13.242], [-6.141, 3.191, 13.242], [-9.211, 3.191, 13.242], [-12.282, 3.191, 13.242], [-15.352, 3.191, 13.242], [0.0, 0.0, 12.549], [-3.07, 0.0, 12.549], [-6.141, 0.0, 12.549], [-9.211, 0.0, 12.549], [-12.282, 0.0, 12.549], [-15.352, 0.0, 12.549], [-16.887, 4.433, 11.309], [-1.535, 4.433, 11.309], [-4.606, 4.433, 11.309], [-7.676, 4.433, 11.309], [-10.746, 4.433, 11.309], [-13.817, 4.433, 11.309], [-16.887, 1.949, 11.309], [-1.535, 1.949, 11.309], [-4.606, 1.949, 11.309], [-7.676, 1.949, 11.309], [-10.746, 1.949, 11.309], [-13.817, 1.949, 11.309], [-16.887, 0.0, 11.306], [-1.535, 0.0, 11.306], [-4.606, 0.0, 11.306], [-7.676, 0.0, 11.306], [-10.746, 0.0, 11.306], [-13.817, 0.0, 11.306], [0.0, 3.191, 11.306], [-3.07, 3.191, 11.306], [-6.141, 3.191, 11.306], [-9.211, 3.191, 11.306], [-12.282, 3.191, 11.306], [-15.352, 3.191, 11.306], [0.0, 0.0, 10.045], [-3.07, 0.0, 10.045], [-6.141, 0.0, 10.045], [-9.211, 0.0, 10.045], [-12.282, 0.0, 10.045], [-15.352, 0.0, 10.045], [0.0, 3.191, 9.419], [-3.07, 3.191, 9.419], [-6.141, 3.191, 9.419], [-9.211, 3.191, 9.419], [-12.282, 3.191, 9.419], [-15.352, 3.191, 9.419], [-16.887, 1.242, 8.073], [-1.535, 1.242, 8.073], [-4.606, 1.242, 8.073], [-7.676, 1.242, 8.073], [-10.746, 1.242, 8.073], [-13.817, 1.242, 8.073], [-16.887, 5.14, 8.073], [-1.535, 5.14, 8.073], [-4.606, 5.14, 8.073], [-7.676, 5.14, 8.073], [-10.746, 5.14, 8.073], [-13.817, 5.14, 8.073], [-16.887, 3.191, 8.148], [-1.535, 3.191, 8.148], [-4.606, 3.191, 8.148], [-7.676, 3.191, 8.148], [-10.746, 3.191, 8.148], [-13.817, 3.191, 8.148], [0.0, 0.0, 8.148], [-3.07, 0.0, 8.148], [-6.141, 0.0, 8.148], [-9.211, 0.0, 8.148], [-12.282, 0.0, 8.148], [-15.352, 0.0, 8.148], [0.0, 3.191, 7.042], [-3.07, 3.191, 7.042], [-6.141, 3.191, 7.042], [-9.211, 3.191, 7.042], [-12.282, 3.191, 7.042], [-15.352, 3.191, 7.042]]}}], "run_times": ["starting structure from the learned potential PET-MAD, 2 runs (138 to 174 atoms): 90 to 139 s each on 16 vCPUs (AMD EPYC).", "r²SCAN+rVV10 relaxation in our DFT code, 2 runs (138 to 174 atoms): 539 to 1,488 s each on 60 vCPUs (AMD EPYC, Intel Xeon).", "r²SCAN+rVV10 single point in our DFT code, 2 runs (138 to 174 atoms): 175 to 310 s each on 60 vCPUs (AMD EPYC).", "r²SCAN+rVV10 single points on the whole and its two parts in our DFT code, 2 runs (138 to 174 atoms): 247 to 460 s each on 60 vCPUs (AMD EPYC)."]}